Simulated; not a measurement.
{"formula": "Ca5P8", "space_group": "C2/m", "property": "band gap", "method": {"name": "HSE06, without phonons or spin–orbit coupling, but for the values that name the coupling", "program": "dft", "known_error": "In our tests on 150 semiconductors to which it gave 1 to 4 eV, HSE06 missed the measured gap by 0.3 eV on average, and was up to about 1 eV too narrow in ionic ones."}, "notes": ["HSE06's band edges were sought on its k-mesh, at points where the ground state's bands lie at or near their edges, and where its own levels pointed to a narrower gap. So a place that symmetry doesn't fix is usually taken from those bands, and is only rough.", "Coordinates of k are in the reciprocal axes of the conventional cell."], "structure": {"cell": {"a": 6.911, "b": 11.9, "c": 7.487, "beta": 108.19}, "sites": [["Ca", "2a", 0, 0, 0], ["Ca", "4g", 0, 0.3251, 0], ["Ca", "4h", 0, 0.1654, 0.5], ["P", "4i", 0.2784, 0, 0.7422], ["P", "4i", 0.4474, 0, 0.3367], ["P", "8j", 0.2315, 0.3476, 0.7401]], "relaxed_in": "r²SCAN", "starting_structure": "a calculated one from the Materials Project"}, "values": {"band_gap_eV": 1.88, "gap_type": "indirect", "valence_top_at": "near k = (0.67, 0, −0.33)", "conduction_bottom_at": "near k = (0.67, 0, −0.53)", "least_direct_gap_eV": 1.91, "least_direct_gap_at": "near k = (0.67, 0, −0.4)", "band_gap_with_spin_orbit_eV": 1.88}, "ground_state": {"method": "r²SCAN", "program": "dft", "energy_above_hull_meV_per_atom": 0, "band_gap_eV": 1.41, "magnetic_order": "none"}, "notes_on_the_results": {"notes": ["At their nearest, the two edges' k-points lie 0.18 Å⁻¹ apart.", "Spin–orbit coupling doesn't change the gap in r²SCAN on this structure, and so is taken not to change HSE06's."]}, "run_times": {"this_property": ["HSE06 single point with band energies (13 atoms, 63 k-points, bands at 5 k-points): 1.9 min on 16 vCPUs (AMD EPYC).", "r²SCAN+SOC single point with band energies (13 atoms, 32 k-points, with a search for the band edges): 5.0 min on 16 vCPUs (Intel Xeon).", "Together these used 1.8 vCPU-hours.", "Of these, the runs added for a study of the band edges with spin–orbit coupling used 80 vCPU-minutes."]}}